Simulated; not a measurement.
{"step": "Si2Cl6* → 2 SiCl3*", "face": "Mo₅Si₃(110)", "about": "Part of a network of reactions for the thermal atomic layer deposition of Mo5Si3 on itself. The slab was cut from the crystal at rev-vdW-DF2's lattice (a = 9.661, c = 4.905 Å), and is 6.8 Å thick, with its lowest 39% of atoms held and Si outermost. In rev-vdW-DF2 it had the lowest surface energy of 18 endings of 3 low-index faces that aren't polar, each in its smallest cell, at chemical potentials midway between those of the film's equilibria with its two neighbouring solids. In rev-vdW-DF2's tests of this slab with Cl, CO and an adatom, a finer k-mesh than the energies' moved an energy of adsorption by up to 0.01 eV (0.7%), a wider cell (where the site was the same) by 0.010 eV (0.5%), and more held layers by 0.11 eV (5.8%), where the percentages are of those energies' mean size.", "method": "Plane-wave PAW DFT in our DFT code. rev-vdW-DF2 made the structures and vibrations, from starts that learned potentials proposed, and r²SCAN+rVV10, optB88-vdW and RPBE are single points on those structures. optB88-vdW is close kin to rev-vdW-DF2, so their agreement shows little, and RPBE has no dispersion, so it binds large fragments too weakly. A star marks what is adsorbed. Each fragment is alone in its cell on a clean face, where a film that grows is crowded and rough. Energies are electronic, with no zero-point energy unless they say so. The slab is Mo30Si24, with its lowest 21 atoms held, in a cell of 1.01 nm² by 25 Å, with a dipole correction. Its k-mesh is 2×2 shifted for structures and 3×3 for energies, which are extrapolated from a Gaussian smearing of 0.2 eV. Each energy had a search for lower electronic states. rev-vdW-DF2's also tested for a magnet, and the other methods have spin only where it found one. Wavenumbers are with the slab held still, so by the reduced mass the stretch of a bond to one of its atoms is too low, by up to about half where that atom is much the lighter. Reactants and products are each at their lowest found, and apart, from runs that aren't among those timed here. For a metal complex that any cycle doses, a whole silane, H2, O2, O3 and N2O, that is only among the forms in which it lands from the gas. Free molecules and solids were relaxed in rev-vdW-DF2 too, in cells and meshes of their own, and each method has one cutoff for them and the slab. Atoms count as bonded within 1.22 times the sum of their covalent radii plus 0.1 Å, and hollows of different stacking aren't told apart.", "search": "The learned potential PET-MAD began 36 scans and 80 guesses with the bonds half made, and refined the lowest. Another learned potential climbed from 32 copies of the lowest tops. DFT tried 3 of the lowest paths, and a lower one may exist. Moves between sites and conformers are taken to be faster than the step. One calculator jumped between all these structures, which is the likely cause of any warning on its trajectory's energy.", "known_errors": ["Against 15 barriers of small molecules on Ru, Rh, Ir and NiAl, derived from measurements (three are those of functionals that match molecular beams, one of them RPBE), the mean absolute error was 0.41 eV (46% of the mean size) in rev-vdW-DF2, 0.50 (55%) in r²SCAN+rVV10, 0.35 (39%) in optB88-vdW and 0.16 (18%) in RPBE. On average rev-vdW-DF2 put the 7 from the gas 0.56 eV (77%) too low, the 5 splittings on the surface 0.29 eV (31%) too low and the 3 recombinations 0.28 eV (22%) too high. In rev-vdW-DF2, 29 differences between them of over 0.2 eV (0.87 on average) were 58% off, and 86% had the right sign. So rev-vdW-DF2 missed our pass mark (0.2 eV and 25%, with differences under 50% off and 85% right in sign). RPBE met it. Trends between faces are barely tested. No measured case had a halogen, a precursor or a large ligand, or was on Mo or a silicide.", "A random 162 steps were searched again on PET-MAD alone, about three times as hard and from another seed. In rev-vdW-DF2 its top was over 0.1 eV lower (about 14% of a typical barrier) in 24, and that much higher in 11. Only 10 of the lower ones were converged saddles that lead to the products, and those were at most 0.5 eV lower.", "As a test of the program alone, VASP made r²SCAN+rVV10 single points on the same structures for 1099 steps of smaller fragments without spin. Its barriers differed from our DFT code's by a mean 0.004 eV (0.6% of their mean size), and by at most 0.03."], "outcome": "On the lowest proposed path DFT couldn't converge this step's saddle, so the barrier is only an estimate, which may be too high or too low. The top is no stationary point: DFT relaxed it with its reacting coordinates held where PET-MAD's path was highest, and with springs on any other bond within the adsorbate that was about to part. Its distances from the slab were held too, as a first relaxation slid away from that point or was otherwise unsound. ", "reaction_energy_eV": {"rev-vdW-DF2": -1.85, "r²SCAN+rVV10": -1.78, "optB88-vdW": -1.69, "RPBE": -0.77, "range": "1.08 eV, 71% of their mean size (0.16 eV without RPBE)", "signs": "agree"}, "in_rev-vdW-DF2": {"apart": {"Si2Cl6*": "no bond to the slab", "SiCl3*": "Cl to 1 Mo; Si to 1 Mo"}, "at_the_top": {"bonds_to_the_slab_Å": {"Cl7–Mo(s)": [2.51, 2.67]}, "own_bonds_Å": {"Cl1–Si2": 2.05, "Si2–Cl3": 2.05, "Si2–Cl4": 2.04, "Si2–Si5": 2.46, "Si5–Cl6": 2.04, "Si5–Cl7": 2.17, "Si5–Cl8": 2.06}, "bader_charge_e": -0.19, "bader_charges_e": {"Cl1": -0.71, "Si2": 2.17, "Cl3": -0.72, "Cl4": -0.72, "Si5": 1.97, "Cl6": -0.73, "Cl7": -0.73, "Cl8": -0.71}, "work_function_eV": {"clean": 4.92, "with_it": 4.53}, "d_band_centre_of_the_bonded_atoms_when_clean_eV": -0.32, "largest_move_of_a_slab_atom_Å": 0.14, "wavenumbers_cm-1": "15i 7 26 40 54 64 81 87 100 107 120 147 161 163 186 211 231 275 384 462 519 551 565 571"}}, "notes": ["Si2Cl6* is taken as it lands from the gas, with no full bond from its Si to the slab. A form with one may be much lower, and may be the one in which it lands on another face.", "In RPBE the reactant lies above the free molecule at this structure, so that method's rates here mean little."], "run_times": ["a search for a fragment's poses with the learned potential PET-MAD (62 atoms): 687 s on 16 vCPUs (AMD EPYC).", "a search for a step's saddles with the learned potential PET-MAD (62 atoms): 3,406 s on 16 vCPUs (AMD EPYC).", "rev-vdW-DF2 search for a saddle and its ends in our DFT code, with the learned potential PET-MAD choosing the steps (62 atoms): 3,184 s on 16 vCPUs (AMD EPYC).", "rev-vdW-DF2 relaxation of a slab in our DFT code (54 atoms): 20 s on 16 vCPUs (AMD EPYC).", "rev-vdW-DF2 single point on a slab in our DFT code, with a search for lower electronic states, 3 runs (54 to 62 atoms): 17 to 271 s each on 16 vCPUs (AMD EPYC, Intel Xeon).", "r²SCAN+rVV10 single point on a slab in our DFT code, with a search for lower electronic states, 2 runs (54 to 62 atoms): 51 to 90 s each on 16 vCPUs (AMD EPYC).", "optB88-vdW single point on a slab in our DFT code, with a search for lower electronic states, 2 runs (54 to 62 atoms): 41 to 49 s each on 16 vCPUs (AMD EPYC, Intel Xeon).", "RPBE single point on a slab in our DFT code, with a search for lower electronic states, 2 runs (54 to 62 atoms): 18 to 41 s each on 16 vCPUs (AMD EPYC, Intel Xeon).", "searches for saddles and their ends with a learned potential, and not DFT (62 atoms): 16 s on one shared H100.", "rev-vdW-DF2 relaxation of a held top in our DFT code, with the learned potential PET-MAD choosing the steps (62 atoms): 60 s on 16 vCPUs (Intel Xeon).", "rev-vdW-DF2 force constants of an adsorbate by finite differences in our DFT code, 2 runs (62 atoms): 195 to 872 s each on 16 vCPUs (AMD EPYC, Intel Xeon)."]}